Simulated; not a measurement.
{"formula": "YCo12B6", "space_group": "R-3m", "property": "relaxed structure and formation energy", "method": {"name": "r²SCAN", "program": "dft", "known_error": "On magnetic metals in our tests, it missed measured formation enthalpies by 0.08 eV per atom and volumes by 2% on average. Its competing phases and elements may have used one too. Put on one zero, their energies agreed within 0.13 meV per atom in nine of ten, but about one magnetic run in fifty ended in another state."}, "notes": ["A learned potential took the relaxation's first steps, and DFT finished it. No distortion of lower symmetry was looked for, except any that an order of spins or orbitals brings, so the crystal may be unstable against one.", "The hull is built from a list of measured and predicted phases of these elements, in the same method. Most of those were relaxed by a learned potential and then loosely by DFT, which in a few left the potential's cell as it was.", "In our tests the cohesive energies of 22 transition metals missed by 0.4 eV per atom on average, and a compound carries its elements' errors in proportion.", "The states at the Fermi level are averaged over about 0.1 eV.", "A label such as Co1 counts that element's sites, in the structure's order.", "Our list of phases has no other structure of this formula, so none was compared.", "r²SCAN puts the magnetic metals Cr, Fe and Co too low in energy beside many of their compounds, so one that has been made can seem unstable, most of all where that element is among its competing phases. In our tests, the formation energies of CoSb, Co₂P, Zr₂Co, HfCo₂, FeGe, FeSi and Cr₃Si lay about 0.1 to 0.2 eV per atom above measured ones, but those of Pt's alloys with Cr or Fe (CrPt₃, FePt, FePt₃ and Fe₃Pt) lay about as far below.", "r²SCAN can give a metal moments that are too large, or that the real one lacks, and can choose the wrong order."], "structure": {"cell": {"a": 9.342, "c": 7.358}, "sites": [["Y", "3a", 0, 0, 0], ["Co", "18g", 0.3674, 0, 0.5], ["Co", "18h", 0.0907, 0.9093, 0.3671], ["B", "18h", 0.1493, 0.8507, 0.6199]], "relaxed_in": "r²SCAN", "before_relaxation": {"source": "a calculated one from the Materials Project", "space_group": "R-3m", "cell": {"a": 9.345, "c": 7.355}, "sites": [["Y", "3a", 0, 0, 0], ["Co", "18g", 0.3673, 0, 0.5], ["Co", "18h", 0.0907, 0.9093, 0.3669], ["B", "18h", 0.1491, 0.8509, 0.62]]}}, "values": {"formation_energy_eV_per_atom": -0.248, "energy_above_hull_meV_per_atom": 22, "cohesive_energy_eV_per_atom": 5.4, "band_gap_eV": 0.0, "states_at_fermi_level_per_eV_per_atom": 0.58, "unenhanced_sommerfeld_coefficient_mJ_per_K2_per_mol_of_atoms": 1.37, "density_g_per_cm3": 7.71, "volume_Å3_per_atom": 9.76, "magnetic_order": "ferromagnetic", "kind_of_order_is_decided_in_this_method": true, "net_moment_μB_per_formula_unit": 9.6, "dimensions_of_bonding": 3, "is_polar": false, "nearest_neighbours_Å": {"Co–B": 2.01, "Y–B": 3.0}, "neighbours": {"Y": "6 B at 3.00 Å and 18 Co (6 at 3.07 and 12 at 3.21 Å)", "Co1": "4 B (2 at 2.01 and 2 at 2.02 Å), 7 Co (2 at 2.46, 3 at 2.48 and 2 at 2.51 Å) and 2 Y at 3.21 Å", "Co2": "3 B (1 at 2.09 and 2 at 2.11 Å), 9 Co at 2.45 to 2.54 Å and 1 Y at 3.07 Å [1 more B at 2.80 Å]", "B": "7 Co at 2.01 to 2.11 Å and 1 Y at 3.00 Å [BCo₇Y square antiprism]"}, "lowest_mixture_of_other_formulas": [{"formula": "YCo4B4", "space_group": "P4_2/n", "share_of_atoms": 0.474, "formation_energy_eV_per_atom": -0.441, "structure_is_by_analogy": true}, {"formula": "Co", "share_of_atoms": 0.316}, {"formula": "CoB", "space_group": "Pnma", "share_of_atoms": 0.21, "formation_energy_eV_per_atom": -0.287, "structure_is_from": "the Materials Project"}], "energy_above_that_mixture_meV_per_atom": 22}, "measured": ["The measured magnetic order is ferromagnetic (quoted by Vallet-Simond et al., Journal of Applied Physics, 2024).", "The measured net moment is 5.28 μB per formula unit (quoted by Vallet-Simond et al., Journal of Applied Physics, 2024).", "A real order can be non-collinear, or repeat over a longer distance than any of the few arrangements that are calculated.", "A measured moment includes the orbital part, which a calculation without spin–orbit coupling leaves out.", "Measured: net moment 0.278 μB/atom.", "Measured: saturation moment per atom 0.342 μB (SrNi12B6 type, 4.2 K)."], "notes_on_the_results": {"notes": ["The formation energy is relative to hcp Y (ferromagnetic in r²SCAN, unlike the real metal; the moments lower it by about 40 meV per atom), ferromagnetic fcc Co (lower in r²SCAN than its usual form) and α-rhombohedral B.", "The relaxed crystal is itself among the listed phases, one from the Materials Project, and the Materials Project or the COD lists a sample in its space group."]}, "run_times": {"relaxation_and_ground_state": ["r²SCAN single point, 2 runs (19 atoms): 17 s (4×4×4 k-mesh, spin-polarised) and 17 s (275 k-points, light settings) on 4 vCPUs (AMD EPYC).", "r²SCAN single point, 14 runs (spin-polarised): from 10 s (19 atoms, 275 k-points, light settings) to 7.2 min (76 atoms, 256 k-points) on 16 vCPUs (AMD EPYC), summing to 18 min.", "r²SCAN relaxation, 4 runs (spin-polarised): from 20 s (19 atoms, 208 k-points, 5 steps) to 3.7 min (76 atoms, 60 k-points, 6 steps) on 16 vCPUs (AMD EPYC), summing to 6.9 min.", "r²SCAN single point, 4 runs (19 atoms, 275 k-points, spin-polarised, light settings): 51 s to 6.8 min each on 16 vCPUs (AMD EPYC), summing to 14 min.", "r²SCAN single point, 2 runs (spin-polarised, light settings): 28 min (38 atoms, 216 k-points) and 56 min (76 atoms, 128 k-points) on 32 vCPUs (Intel Xeon).", "r²SCAN single point, with its SCF unconverged (76 atoms, 128 k-points, spin-polarised, light settings): 24 min on 16 vCPUs (AMD EPYC).", "r²SCAN single point with band energies (19 atoms, 1,024 k-points, bands at 164 k-points, spin-polarised): 41 s on 16 vCPUs (AMD EPYC).", "Together these used 62 vCPU-hours."]}}